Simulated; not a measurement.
{"formula": "SbP2O6F2", "space_group": "P-3", "property": "effective masses", "method": {"name": "r²SCAN+rVV10 without spin–orbit coupling or phonons, as the bare bands' conductivity masses, averaged over each edge's carriers at 300 K", "program": "The DFT code and BoltzTraP2 26.3.1"}, "notes": ["A carrier's mass is the harmonic mean over directions.", "The distance to the next band is the least at one k-point, among the states within 0.1 eV of the edge.", "The moments are held in their order, which a real crystal may have lost at 300 K. Another order, even of nearly the same energy, can halve or double a heavy mass.", "Values are capped at 50 mₑ. A heavier mass is only rough, and the interpolation's noise can make it far too light.", "The remaining notes are on the crystal's structure and ground state.", "r²SCAN+rVV10 can choose the wrong magnetic order, or give one to a crystal that really has none."], "caution": "Some of these results are doubtful; see the notes after them.", "values": {"electron_mass_mₑ": 7.7, "electron_masses_by_direction_mₑ": {"in the ab plane": 5.5, "along c": 40}, "electron_density_of_states_mass_mₑ": 4.7, "effective_density_of_conduction_states_at_300_K_per_cm3": 2.5e+20, "distance_to_the_next_conduction_band_of_its_spin_eV": 3.85, "hole_mass_mₑ": 18, "hole_masses_by_direction_mₑ": {"in the ab plane": 12, "along c": "over 50"}, "hole_density_of_states_mass_mₑ": 23, "effective_density_of_valence_states_at_300_K_per_cm3": 2.8e+21, "distance_to_the_next_valence_band_of_its_spin_eV": 2.81}, "structure": {"cell": {"a": 5.049, "c": 6.805}, "sites": [["Sb", "1a", 0, 0, 0], ["P", "2d", "1/3", "2/3", 0.2423], ["O", "6g", 0.0575, 0.3637, 0.1823], ["F", "2d", "1/3", "2/3", 0.4689]], "relaxed_in": "r²SCAN+rVV10", "starting_structure": "a calculated one from the Alexandria database"}, "ground_state": {"method": "r²SCAN+rVV10", "program": "dft", "energy_above_hull_meV_per_atom": 51, "magnetic_order": "antiferromagnetic"}, "notes_on_the_results": {"notes": ["Holes: 12.0 mₑ in the ab plane and 650 along c, with a harmonic mean of 17.8. Their density-of-states mass, with all bands and valleys, is 23.1 mₑ. At the edge's own wavevector, the next band of its spin lies 3.04 eV lower. Among the states within 0.1 eV of the edge, that vertical distance falls to about 2.81 eV.", "The gap of these bands, 0.59 eV, is well under HSE06's, 1.37, so their edges may be other states than the real ones, or have other shapes.", "The magnetic cell is twice as large as the crystal's primitive cell. That folds the bands, so the next band can be the same one, brought from another wavevector.", "The remaining notes are on the crystal's structure and ground state.", "Where a spin is spread over several atoms, as here, the gap in r²SCAN+rVV10 was typically about half of HSE06's in our tests.", "By the formula's charges, its Sb has a partly filled s shell, so in the real crystal those ions may split into two valences, and have no moments. In our tests the lowest forms of BaBiO₃, SrBiO₃ and BiO₂ had two Bi sites and no moments."], "on_the_method": {"known_error": "We have no test on magnets or on bands as narrow as its electrons' and holes', whose masses depend strongly on the functional, and whose real carriers often hop as small polarons."}}, "run_times": {"this_property": ["r²SCAN+rVV10 single point with band energies, 5 runs (22 atoms, 144 k-points, spin-polarised): from 8 s (bands at 1 k-point) to 59 s (bands at 320 k-points) on 16 vCPUs (AMD EPYC), summing to 2.6 min.", "BoltzTraP2, band interpolation and Boltzmann transport (22 atoms, 4 bands, 125 irreducible k-points): 3 s on 4 vCPUs (AMD EPYC).", "Together these used 42 vCPU-minutes."]}}